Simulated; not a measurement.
{"series": "Hyperfine couplings: added H atoms in amorphous Ga–Zn oxides", "what_changes": "Zn's share of the cations, and the rate of cooling where the members' names differ in it", "about": "These values are gathered from the members' own records, and the series may have further members that aren't given here. A pair of members is compared in the methods that have both. The methods disagree on it if two put it in opposite orders, each by more than any stated margin, and it's otherwise too close to tell if one is within that margin. Signs are counted likewise. A percentage is null where the mean size is within the margin. Agreement between methods doesn't show that they're right.", "quantities": [{"quantity": "the mean over a film of the standard deviation of the whole ESR pattern at charge 0 (with a neutral H atom or a hole on O), in mT", "methods_and_checks": ["Plane-wave PAW DFT in VASP 6.6.1, with the potentials In_d, Ga_d_GW, Zn, O and H, at 450 eV, in a periodic amorphous cell of about 72 metal atoms, made self-consistent at the one k-point (¼, ¼, ¼). Each run begins with a rough one in PBEsol, which in a charged cell gives a BRMIX warning, as it starts from neutral atoms. Every run is a single point at a structure that r²SCAN relaxed in our DFT code, in a cell that a learned potential had quenched. A defect's structure is a minimum from a search about one site. It needn't be the lowest there, nor its charge the stable one. The cell has one defect for about 100 O, and a uniform background cancels any charge. Its O are matched to the perfect film's by the least movement, which also names any vacant site, and a distance from the defect is from the nearest of that site and its H. r²SCAN and LAK are meta-GGAs, and HSE06 is a screened hybrid. A hyperfine coupling, as ESR or ENDOR sees it, is between the cell's one unpaired electron and a nucleus, with the atoms at rest, scalar relativity and no spin–orbit coupling. It has an isotropic (Fermi contact) part and a dipolar one, and its principal values include both. The core's polarisation is included for O, and left out for the metals. The nuclear g-factors are 5.586 for ¹H, −0.758 for ¹⁷O, 1.231 for ¹¹⁵In, 1.344 for ⁶⁹Ga and 0.350 for ⁶⁷Zn, from PySCF's table. An atom's spin is that within its own sphere, so the atoms' spins add up to less than one, and H's small sphere holds only about 37% of a neutral H atom's. The spread is the share of the atoms over which the spin lies, by the participation ratio of their spins' sizes. The pattern's standard deviation is that in field of all the ESR lines together, resolved splittings included, from the couplings of all the cell's In, Ga and H, taken as those isotopes, over all directions, at a g of 2 and in a much greater field. It isn't one line's width, and where one nucleus gives most of it, ESR may see separate lines. In, Ga and Zn count as bonded to O within 2.65, 2.35 and 2.5 Å, and to H within 2.45, 2.2 and 2.25, and H to O within 1.3. Such a form is almost never the stable one, and many sites have none. Of about 2,100, 99% lay over the mean of the two neighbouring charges in HSE06, and a neutral H atom by 1.7 to 3.2 eV. In eight small radicals in r²SCAN, each element's largest principal values were on average within 3% of those of PySCF with all electrons. In another, whose spin lies in a p orbital of O, r²SCAN's isotropic part there was 50% too large, and HSE06's 4%. At a Zn with spin in its d shell, the core's term that is left out can exceed the isotropic coupling. In six defects' cells in r²SCAN, four k-points moved the largest isotropic coupling by at most 3%, though in three the gap closed, so a larger cell, which wasn't tried, might not hold the electron so. LAK's and HSE06's values are at r²SCAN's structure, and would differ at their own. No second code has repeated a film. Against the largest principal values at ten nuclei, of interstitial Zn in ZnSe, H in CaF₂, muonium in MgO and the radicals ZnH, GaO and InO, HSE06's median miss was 5%, with eight within 30%, which passes our bars of 15% and three quarters. r²SCAN's was 5%, and LAK's 6%. But the only Ga and In among them, in GaO and InO, were 46 and 68% too small in HSE06, 30 and 44% in r²SCAN, and 10 and 12% in LAK. We found no measured coupling of a vacancy, or in a film. Sites with no such form, which can be most of them, give no value. Two sites that lead to one form count once, and a quantity is over those that have it in all its methods. The methods share their atoms, so they can agree on a difference that is only the sample's scatter."], "members": [{"member": "In:Ga:Zn = 0:1:0, cooled at 10 K/ps", "note": "Over 7 values, with a standard error of about 1.3. In 1, the form relaxes to another structure in HSE06, and ionises. In 1, the form relaxes to another structure in HSE06.", "r²SCAN": 20.5, "LAK": 20.7, "HSE06": 20.6}, {"member": "In:Ga:Zn = 0:5:1, cooled at 10 K/ps", "note": "Over 6 values, with a standard error of about 0.4.", "r²SCAN": 21.1, "LAK": 21.2, "HSE06": 21.4}, {"member": "In:Ga:Zn = 0:2:1, cooled at 10 K/ps", "note": "Over 4 values, with a standard error of about 2.3. In 1, the form relaxes to another structure in HSE06.", "r²SCAN": 14.7, "LAK": 14.5, "HSE06": 16.2}, {"member": "In:Ga:Zn = 0:1:1, cooled at 10 K/ps", "note": "Over 8 values, with a standard error of about 0.8. In 2, the form relaxes to another structure in HSE06. In 3, the form relaxes to another structure in HSE06, and ionises.", "r²SCAN": 14.5, "LAK": 14.3, "HSE06": 16.6}, {"member": "In:Ga:Zn = 0:1:2, cooled at 30 K/ps", "note": "Over 8 values, with a standard error of about 1.4. In 4, the form relaxes to another structure in HSE06. In 3, the form relaxes to another structure in HSE06, and ionises.", "r²SCAN": 12.5, "LAK": 12.4, "HSE06": 14.5}, {"member": "In:Ga:Zn = 0:1:5, cooled at 30 K/ps", "note": "Over 9 values, with a standard error of about 0.8. In 3, the form relaxes to another structure in HSE06, and ionises. In 2, the form relaxes to another structure in HSE06.", "r²SCAN": 9.0, "LAK": 8.7, "HSE06": 11.8}], "agreement": {"margin": 3.2, "all methods": {"on_each_member's_sign": {"agree": 6, "disagree": 0}, "on_each_pair's_order": {"agree": 10, "disagree": 0, "too_close_to_tell": 5}}, "LAK against r²SCAN": {"on_each_member's_sign": {"agree": 6, "disagree": 0}, "on_each_pair's_order": {"agree": 11, "disagree": 0, "too_close_to_tell": 4}, "mean_difference": -0.0833, "mean_absolute_difference_as_percent_of_the_mean_size": 1.2, "mean_absolute_difference_in_changes_between_members_as_percent_of_their_mean_size": 4.1}, "HSE06 against r²SCAN": {"on_each_member's_sign": {"agree": 6, "disagree": 0}, "on_each_pair's_order": {"agree": 10, "disagree": 0, "too_close_to_tell": 5}, "mean_difference": 1.47, "mean_absolute_difference_as_percent_of_the_mean_size": 9.5, "mean_absolute_difference_in_changes_between_members_as_percent_of_their_mean_size": 22.9}}}, {"quantity": "the mean over a film of ¹H's isotropic coupling at an H that isn't a hydroxyl's at charge 0 (with a neutral H atom or a hole on O), in MHz", "methods_and_checks": ["Plane-wave PAW DFT in VASP 6.6.1, with the potentials In_d, Ga_d_GW, Zn, O and H, at 450 eV, in a periodic amorphous cell of about 72 metal atoms, made self-consistent at the one k-point (¼, ¼, ¼). Each run begins with a rough one in PBEsol, which in a charged cell gives a BRMIX warning, as it starts from neutral atoms. Every run is a single point at a structure that r²SCAN relaxed in our DFT code, in a cell that a learned potential had quenched. A defect's structure is a minimum from a search about one site. It needn't be the lowest there, nor its charge the stable one. The cell has one defect for about 100 O, and a uniform background cancels any charge. Its O are matched to the perfect film's by the least movement, which also names any vacant site, and a distance from the defect is from the nearest of that site and its H. r²SCAN and LAK are meta-GGAs, and HSE06 is a screened hybrid. A hyperfine coupling, as ESR or ENDOR sees it, is between the cell's one unpaired electron and a nucleus, with the atoms at rest, scalar relativity and no spin–orbit coupling. It has an isotropic (Fermi contact) part and a dipolar one, and its principal values include both. The core's polarisation is included for O, and left out for the metals. The nuclear g-factors are 5.586 for ¹H, −0.758 for ¹⁷O, 1.231 for ¹¹⁵In, 1.344 for ⁶⁹Ga and 0.350 for ⁶⁷Zn, from PySCF's table. An atom's spin is that within its own sphere, so the atoms' spins add up to less than one, and H's small sphere holds only about 37% of a neutral H atom's. The spread is the share of the atoms over which the spin lies, by the participation ratio of their spins' sizes. The pattern's standard deviation is that in field of all the ESR lines together, resolved splittings included, from the couplings of all the cell's In, Ga and H, taken as those isotopes, over all directions, at a g of 2 and in a much greater field. It isn't one line's width, and where one nucleus gives most of it, ESR may see separate lines. In, Ga and Zn count as bonded to O within 2.65, 2.35 and 2.5 Å, and to H within 2.45, 2.2 and 2.25, and H to O within 1.3. Such a form is almost never the stable one, and many sites have none. Of about 2,100, 99% lay over the mean of the two neighbouring charges in HSE06, and a neutral H atom by 1.7 to 3.2 eV. In eight small radicals in r²SCAN, each element's largest principal values were on average within 3% of those of PySCF with all electrons. In another, whose spin lies in a p orbital of O, r²SCAN's isotropic part there was 50% too large, and HSE06's 4%. At a Zn with spin in its d shell, the core's term that is left out can exceed the isotropic coupling. In six defects' cells in r²SCAN, four k-points moved the largest isotropic coupling by at most 3%, though in three the gap closed, so a larger cell, which wasn't tried, might not hold the electron so. LAK's and HSE06's values are at r²SCAN's structure, and would differ at their own. No second code has repeated a film. Against the largest principal values at ten nuclei, of interstitial Zn in ZnSe, H in CaF₂, muonium in MgO and the radicals ZnH, GaO and InO, HSE06's median miss was 5%, with eight within 30%, which passes our bars of 15% and three quarters. r²SCAN's was 5%, and LAK's 6%. But the only Ga and In among them, in GaO and InO, were 46 and 68% too small in HSE06, 30 and 44% in r²SCAN, and 10 and 12% in LAK. We found no measured coupling of a vacancy, or in a film. Sites with no such form, which can be most of them, give no value. Two sites that lead to one form count once, and a quantity is over those that have it in all its methods. The methods share their atoms, so they can agree on a difference that is only the sample's scatter."], "members": [{"member": "In:Ga:Zn = 0:1:0, cooled at 10 K/ps", "note": "Over 7 values, with a standard error of about 90. In 1, the form relaxes to another structure in HSE06, and ionises. In 1, the form relaxes to another structure in HSE06.", "r²SCAN": 1093.0, "LAK": 1102.0, "HSE06": 1093.0}, {"member": "In:Ga:Zn = 0:5:1, cooled at 10 K/ps", "note": "Over 6 values, with a standard error of about 25.", "r²SCAN": 1154.0, "LAK": 1161.0, "HSE06": 1175.0}, {"member": "In:Ga:Zn = 0:2:1, cooled at 10 K/ps", "note": "Over 4 values, with a standard error of about 125. In 1, the form relaxes to another structure in HSE06.", "r²SCAN": 811.0, "LAK": 799.0, "HSE06": 891.0}, {"member": "In:Ga:Zn = 0:1:1, cooled at 10 K/ps", "note": "Over 8 values, with a standard error of about 44. In 2, the form relaxes to another structure in HSE06. In 3, the form relaxes to another structure in HSE06, and ionises.", "r²SCAN": 805.0, "LAK": 794.0, "HSE06": 923.0}, {"member": "In:Ga:Zn = 0:1:2, cooled at 30 K/ps", "note": "Over 8 values, with a standard error of about 78. In 4, the form relaxes to another structure in HSE06. In 3, the form relaxes to another structure in HSE06, and ionises.", "r²SCAN": 692.0, "LAK": 683.0, "HSE06": 803.0}, {"member": "In:Ga:Zn = 0:1:5, cooled at 30 K/ps", "note": "Over 9 values, with a standard error of about 47. In 3, the form relaxes to another structure in HSE06, and ionises. In 2, the form relaxes to another structure in HSE06.", "r²SCAN": 502.0, "LAK": 487.0, "HSE06": 658.0}], "agreement": {"margin": 177.0, "all methods": {"on_each_member's_sign": {"agree": 6, "disagree": 0}, "on_each_pair's_order": {"agree": 9, "disagree": 0, "too_close_to_tell": 6}}, "LAK against r²SCAN": {"on_each_member's_sign": {"agree": 6, "disagree": 0}, "on_each_pair's_order": {"agree": 11, "disagree": 0, "too_close_to_tell": 4}, "mean_difference": -5.17, "mean_absolute_difference_as_percent_of_the_mean_size": 1.2, "mean_absolute_difference_in_changes_between_members_as_percent_of_their_mean_size": 4.0}, "HSE06 against r²SCAN": {"on_each_member's_sign": {"agree": 6, "disagree": 0}, "on_each_pair's_order": {"agree": 9, "disagree": 0, "too_close_to_tell": 6}, "mean_difference": 81.0, "mean_absolute_difference_as_percent_of_the_mean_size": 9.6, "mean_absolute_difference_in_changes_between_members_as_percent_of_their_mean_size": 24.7}}}, {"quantity": "the mean over a film of ⁶⁷Zn's isotropic coupling at the metal with the most spin at charge 0 (with a neutral H atom or a hole on O), in MHz", "methods_and_checks": ["Plane-wave PAW DFT in VASP 6.6.1, with the potentials In_d, Ga_d_GW, Zn, O and H, at 450 eV, in a periodic amorphous cell of about 72 metal atoms, made self-consistent at the one k-point (¼, ¼, ¼). Each run begins with a rough one in PBEsol, which in a charged cell gives a BRMIX warning, as it starts from neutral atoms. Every run is a single point at a structure that r²SCAN relaxed in our DFT code, in a cell that a learned potential had quenched. A defect's structure is a minimum from a search about one site. It needn't be the lowest there, nor its charge the stable one. The cell has one defect for about 100 O, and a uniform background cancels any charge. Its O are matched to the perfect film's by the least movement, which also names any vacant site, and a distance from the defect is from the nearest of that site and its H. r²SCAN and LAK are meta-GGAs, and HSE06 is a screened hybrid. A hyperfine coupling, as ESR or ENDOR sees it, is between the cell's one unpaired electron and a nucleus, with the atoms at rest, scalar relativity and no spin–orbit coupling. It has an isotropic (Fermi contact) part and a dipolar one, and its principal values include both. The core's polarisation is included for O, and left out for the metals. The nuclear g-factors are 5.586 for ¹H, −0.758 for ¹⁷O, 1.231 for ¹¹⁵In, 1.344 for ⁶⁹Ga and 0.350 for ⁶⁷Zn, from PySCF's table. An atom's spin is that within its own sphere, so the atoms' spins add up to less than one, and H's small sphere holds only about 37% of a neutral H atom's. The spread is the share of the atoms over which the spin lies, by the participation ratio of their spins' sizes. The pattern's standard deviation is that in field of all the ESR lines together, resolved splittings included, from the couplings of all the cell's In, Ga and H, taken as those isotopes, over all directions, at a g of 2 and in a much greater field. It isn't one line's width, and where one nucleus gives most of it, ESR may see separate lines. In, Ga and Zn count as bonded to O within 2.65, 2.35 and 2.5 Å, and to H within 2.45, 2.2 and 2.25, and H to O within 1.3. Such a form is almost never the stable one, and many sites have none. Of about 2,100, 99% lay over the mean of the two neighbouring charges in HSE06, and a neutral H atom by 1.7 to 3.2 eV. In eight small radicals in r²SCAN, each element's largest principal values were on average within 3% of those of PySCF with all electrons. In another, whose spin lies in a p orbital of O, r²SCAN's isotropic part there was 50% too large, and HSE06's 4%. At a Zn with spin in its d shell, the core's term that is left out can exceed the isotropic coupling. In six defects' cells in r²SCAN, four k-points moved the largest isotropic coupling by at most 3%, though in three the gap closed, so a larger cell, which wasn't tried, might not hold the electron so. LAK's and HSE06's values are at r²SCAN's structure, and would differ at their own. No second code has repeated a film. Against the largest principal values at ten nuclei, of interstitial Zn in ZnSe, H in CaF₂, muonium in MgO and the radicals ZnH, GaO and InO, HSE06's median miss was 5%, with eight within 30%, which passes our bars of 15% and three quarters. r²SCAN's was 5%, and LAK's 6%. But the only Ga and In among them, in GaO and InO, were 46 and 68% too small in HSE06, 30 and 44% in r²SCAN, and 10 and 12% in LAK. We found no measured coupling of a vacancy, or in a film. Sites with no such form, which can be most of them, give no value. Two sites that lead to one form count once, and a quantity is over those that have it in all its methods. The methods share their atoms, so they can agree on a difference that is only the sample's scatter."], "members": [{"member": "In:Ga:Zn = 0:2:1, cooled at 10 K/ps", "note": "Over 4 values, with a standard error of about 10. In 1, the form relaxes to another structure in HSE06.", "r²SCAN": -58.0, "LAK": -60.0, "HSE06": -60.0}, {"member": "In:Ga:Zn = 0:1:1, cooled at 10 K/ps", "note": "Over 8 values, with a standard error of about 10. In 2, the form relaxes to another structure in HSE06. In 3, the form relaxes to another structure in HSE06, and ionises.", "r²SCAN": -24.0, "LAK": -26.0, "HSE06": -22.0}, {"member": "In:Ga:Zn = 0:1:2, cooled at 30 K/ps", "note": "Over 8 values, with a standard error of about 10. In 4, the form relaxes to another structure in HSE06. In 3, the form relaxes to another structure in HSE06, and ionises.", "r²SCAN": -33.0, "LAK": -34.0, "HSE06": -38.0}, {"member": "In:Ga:Zn = 0:1:5, cooled at 30 K/ps", "note": "Over 9 values, with a standard error of about 10. In 3, the form relaxes to another structure in HSE06, and ionises. In 2, the form relaxes to another structure in HSE06.", "r²SCAN": -35.0, "LAK": -34.0, "HSE06": -45.0}], "agreement": {"margin": 14.0, "all methods": {"on_each_member's_sign": {"agree": 4, "disagree": 0}, "on_each_pair's_order": {"agree": 3, "disagree": 0, "too_close_to_tell": 3}}, "LAK against r²SCAN": {"on_each_member's_sign": {"agree": 4, "disagree": 0}, "on_each_pair's_order": {"agree": 3, "disagree": 0, "too_close_to_tell": 3}, "mean_difference": -1.0, "mean_absolute_difference_as_percent_of_the_mean_size": 4.0, "mean_absolute_difference_in_changes_between_members_as_percent_of_their_mean_size": 9.6}, "HSE06 against r²SCAN": {"on_each_member's_sign": {"agree": 4, "disagree": 0}, "on_each_pair's_order": {"agree": 3, "disagree": 0, "too_close_to_tell": 3}, "mean_difference": -3.75, "mean_absolute_difference_as_percent_of_the_mean_size": 12.7, "mean_absolute_difference_in_changes_between_members_as_percent_of_their_mean_size": 37.5}}}]}